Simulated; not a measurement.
{"formula": "MgSnAsP", "space_group": "Cc", "property": "electric field gradients and quadrupole couplings", "method": {"name": "r²SCAN+rVV10", "program": "dft", "known_error": "In our tests on 74 crystals, 83 quadrupole couplings of various elements lay typically 10% from the measured ones, and within 25% four times in five, though small ones can be far off."}, "notes": ["The gradients are for atoms at rest. Vzz is the tensor's principal value of largest size. A coupling is the size of eQVzz/h, for the isotope's tabulated quadrupole moment Q (Stone, IAEA, INDC(NDS)-0833, 2021).", "Spin–orbit coupling is left out, which can move the gradients at and beside Sn. In our tests it moved some heavy elements' by next to nothing, and Bi's in Bi₂Se₃ by over half.", "The remaining notes are on the crystal's structure and ground state.", "The gap in r²SCAN+rVV10 is typically 20 to 30% too narrow, by our tests."], "structure": {"cell": {"a": 8.455, "b": 8.457, "c": 7.181, "beta": 125.78}, "sites": [["Mg", "4a", 0, 0.1332, 0], ["Sn", "4a", 0.0102, 0.3784, 0.5001], ["As", "4a", 0.131, 0.1234, 0.7495], ["P", "4a", 0.1301, 0.3782, 0.2507]], "relaxed_in": "r²SCAN+rVV10", "starting_structure": "a calculated one from the Open Quantum Materials Database"}, "values": {"sites": {"Mg": {"Vzz_1e21_V_per_m2": 0.54, "asymmetry": 0.43, "isotope": "25Mg", "quadrupole_coupling_size_MHz": 2.62, "highest_NQR_line_MHz": 0.761}, "Sn": {"Vzz_1e21_V_per_m2": 0.46, "asymmetry": 0.34}, "As": {"Vzz_1e21_V_per_m2": -21.5, "asymmetry": 0.65, "Vzz_axis": "at 88° to its shortest bond (to Sn)", "isotope": "75As", "quadrupole_coupling_size_MHz": 162, "highest_NQR_line_MHz": 86.4}, "P": {"Vzz_1e21_V_per_m2": -8.38, "asymmetry": 0.78}}}, "ground_state": {"method": "r²SCAN+rVV10", "program": "dft", "energy_above_hull_meV_per_atom": 2, "magnetic_order": "none"}, "notes_on_the_results": {"notes": ["By Löwdin's projections, As's p orbital along the axis of Vzz holds 1.69 electrons, and the two across it 1.24 each on average. These counts move charge from anions to cations, so they compare only between sites with like neighbours, and to about 0.03 electron. In our tests such counts followed large changes of a gradient, but not always those of about 10%."]}, "run_times": {"this_property": ["r²SCAN+rVV10 single point with electric field gradients (8 atoms, 200 k-points): 36 s on 4 vCPUs (AMD EPYC).", "r²SCAN+rVV10 single point (8 atoms, 200 k-points): 37 s on 4 vCPUs (AMD EPYC).", "Together these used 4.9 vCPU-minutes."]}}